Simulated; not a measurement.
{"formula": "Mg2MnTa2O8", "space_group": "C2/c", "property": "relaxed structure and formation energy", "method": {"name": "r²SCAN+U (U = 1.7 eV on Mn)", "program": "dft", "known_error": "On oxides and halides with a U in our tests, it missed measured formation enthalpies by 0.03 eV per atom and volumes by 1% on average. Its competing phases and elements may have used one too. Put on one zero, their energies agreed within 0.13 meV per atom in nine of ten, but about one magnetic run in fifty ended in another state."}, "notes": ["A learned potential took the relaxation's first steps, and DFT finished it. No distortion of lower symmetry was looked for, except any that an order of spins or orbitals brings, so the crystal may be unstable against one.", "The values with spin–orbit coupling rest on a further run, with no atom moved and the spins started along c. All the others leave it out.", "The hull is built from a list of measured and predicted phases of these elements, in the same method. Most of those were relaxed by a learned potential and then loosely by DFT, which in a few left the potential's cell as it was.", "The energies of the metals with a U, and of O₂, F₂ and Cl₂, each have a shift that is fitted to measured formation enthalpies.", "A label such as O1 counts that element's sites, in the structure's order.", "The formation energy is relative to hcp Mg, Mn's fitted energy, bcc Ta and O₂'s fitted energy.", "Our list of phases has no other structure of this formula, so none was compared.", "The relaxed crystal is itself among the listed phases, one from the Materials Project.", "In our tests on oxides of divalent Mn or Ni, the gap in r²SCAN with a U was mostly too narrow, by up to 1.8 eV.", "r²SCAN+U can choose the wrong magnetic order, or give one to a crystal that really has none."], "values": {"formation_energy_eV_per_atom": -3.027, "energy_above_hull_meV_per_atom": 9, "band_gap_eV": 3.44, "gap_is_direct": false, "least_direct_gap_eV": 3.47, "density_g_per_cm3": 6.64, "volume_Å3_per_atom": 11.42, "magnetic_order": "antiferromagnetic", "kind_of_order_is_decided_in_this_method": true, "net_moment_μB_per_formula_unit": 0.0, "formation_energy_with_spin_orbit_eV_per_atom": -3.025, "band_gap_with_spin_orbit_eV": 3.41, "dimensions_of_bonding": 3, "is_polar": false, "nearest_neighbours_Å": {"Ta–O": 1.82, "Mg–O": 1.98, "Mn–O": 2.13}, "neighbours": {"Mg": "6 O at 1.98 to 2.42 Å [MgO₆ octahedron, uneven bonds, angles 75 to 111°]", "Mn": "6 O (2 at 2.13, 2 at 2.19 and 2 at 2.22 Å) [MnO₆ octahedron, angles 80 to 101°]", "Ta": "6 O (5 at 1.82 to 2.04 and 1 at 2.36 Å) [TaO₆ octahedron, uneven bonds, angles 74 to 103°]", "O1": "1 Ta at 1.82 Å and 2 Mn at 2.13 and 2.22 Å", "O2": "2 Ta at 1.95 and 2.03 Å and 1 Mn at 2.19 Å", "O3": "3 Mg (1 at 2.02, 1 at 2.24 and 1 at 2.42 Å) and 2 Ta at 2.04 and 2.36 Å", "O4": "1 Ta at 1.95 Å and 3 Mg (1 at 1.98, 1 at 2.00 and 1 at 2.10 Å)"}, "shortest_distances_of_other_pairs_Å": {"Mg–Ta": 2.96, "Mg–Mg": 2.98, "Mn–Mn": 3.21, "Ta–Ta": 3.26, "Mn–Ta": 3.56}, "lowest_mixture_of_other_formulas": [{"formula": "Mg4Ta2O9", "space_group": "P-3c1", "share_of_atoms": 0.385, "formation_energy_eV_per_atom": -3.187, "structure_is_from": "the Materials Project"}, {"formula": "Mg2Mn2Ta2O9", "space_group": "P-3c1", "share_of_atoms": 0.385, "formation_energy_eV_per_atom": -2.905, "structure_is_from": "the Materials Project"}, {"formula": "MnTa2O6", "space_group": "Pbcn", "share_of_atoms": 0.231, "formation_energy_eV_per_atom": -3.002, "structure_is_from": "the Materials Project"}], "energy_above_that_mixture_meV_per_atom": 9}, "structure": {"cell": {"a": 19.24, "b": 5.971, "c": 5.169, "beta": 90.33}, "sites": [["Mg", "8f", 0.2284, 0.1414, 0.2458], ["Mn", "4e", 0, 0.1592, 0.25], ["Ta", "8f", 0.1181, 0.3342, 0.7415], ["O", "8f", 0.0611, 0.126, 0.5934], ["O", "8f", 0.0734, 0.394, 0.0726], ["O", "8f", 0.1876, 0.3954, 0.4541], ["O", "8f", 0.1921, 0.1462, 0.8816]], "relaxed_in": "r²SCAN+U (U = 1.7 eV on Mn)", "before_relaxation": {"source": "a calculated one from the Materials Project", "space_group": "C2/c", "cell": {"a": 19.444, "b": 6.045, "c": 5.232, "beta": 90.43}, "sites": [["Mg", "8f", 0.2275, 0.1419, 0.2447], ["Mn", "4e", 0, 0.1555, 0.25], ["Ta", "8f", 0.1184, 0.3368, 0.7407], ["O", "8f", 0.0611, 0.1289, 0.5937], ["O", "8f", 0.0738, 0.3929, 0.0715], ["O", "8f", 0.1874, 0.3958, 0.4533], ["O", "8f", 0.1922, 0.1467, 0.8792]]}}, "notes_on_the_results": {"notes": ["Through its 6 O, Mg shares a face with 1 Ta, edges with 6 Mg, and corners with 6 Ta. Through its 6 O, Mn shares edges with 2 Mn, and corners with 8 Ta. Through its 6 O, Ta shares a face with 1 Mg, edges with 2 Ta, and corners with 6 Mg and 4 Mn.", "Occupations of the d shells' natural orbitals, out of 1 for each spin, with U = 1.7 eV on Mn: Mn, majority 1.00 × 3, 0.98 × 2 and minority 0.09, 0.08, 0.03, 0.02 × 2.", "The band gap is indirect, from the zone-boundary point k = (1, 0, −0.5) to the zone-boundary point k = (0, 0, 0.5). The least direct gap lies at the zone-boundary point k = (0, 0, 0.5). Here k is in the reciprocal axes of the conventional cell."]}, "run_times": {"relaxation_and_ground_state": ["The learned potential PET-OMat, first guess at the structure, which DFT may not use (26 atoms): 13 s on 4 vCPUs (Intel Xeon).", "r²SCAN+U single point, 11 runs (spin-polarised): from 11 s (26 atoms, 25 k-points, light settings) to 1.7 min (26 atoms, 128 k-points) on 4 vCPUs, summing to 5.3 min.", "r²SCAN+U single point, 2 runs (52 atoms, 24 k-points, spin-polarised, light settings): 3 s each on one H100 GPU.", "r²SCAN+U single point, 3 runs (spin-polarised): from 13 s (52 atoms, 18 k-points, light settings) to 23 s (26 atoms, 128 k-points) on 16 vCPUs (AMD EPYC), summing to 49 s.", "r²SCAN+U relaxation (26 atoms, 36 k-points, spin-polarised, 7 steps): 45 s on 4 vCPUs (Intel Xeon 6975P-C).", "r²SCAN+U single point with band energies (26 atoms, 128 k-points, bands at 74 k-points, spin-polarised): 5 s on one H100 GPU.", "r²SCAN+U single point with band energies, 2 runs (26 atoms, 128 k-points, spin-polarised): 58 s (bands at 11 k-points) and 89 s (bands at 33 k-points) on 4 vCPUs (AMD EPYC 9R45).", "r²SCAN+U single point with band energies (26 atoms, 25 k-points, bands at 12 k-points, spin-polarised): 17 s on 16 vCPUs (AMD EPYC).", "r²SCAN+U+SOC single point with band energies (26 atoms, 25 k-points, bands at 12 k-points): 87 s on 16 vCPUs (AMD EPYC).", "Together these used 76 vCPU-minutes and 12 s of an H100."]}}